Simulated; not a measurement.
{"formula": "HfV6Ge6", "space_group": "P6/mmm", "property": "electric field gradients and quadrupole couplings", "method": {"name": "r²SCAN", "program": "dft", "known_error": "In our tests on 74 crystals, 83 quadrupole couplings of various elements lay typically 10% from the measured ones, and within 25% four times in five, though small ones can be far off."}, "notes": ["The gradients are for atoms at rest. Vzz is the tensor's principal value of largest size. A coupling is the size of eQVzz/h, for the isotope's tabulated quadrupole moment Q (Stone, IAEA, INDC(NDS)-0833, 2021). A site's number counts its element's sites in the structure's order.", "Spin–orbit coupling is left out, which can move the gradients at and beside Hf. In our tests it moved some heavy elements' by next to nothing, and Bi's in Bi₂Se₃ by over half."], "caution": "Some of these results are doubtful; see the notes after them.", "structure": {"cell": {"a": 5.15, "c": 8.391}, "sites": [["Hf", "1a", 0, 0, 0], ["V", "6i", 0.5, 0, 0.2488], ["Ge", "2c", "1/3", "2/3", 0], ["Ge", "2d", "1/3", "2/3", 0.5], ["Ge", "2e", 0, 0, 0.3375]], "relaxed_in": "r²SCAN", "starting_structure": "a calculated one from the Alexandria database"}, "values": {"sites": {"Hf": {"Vzz_1e21_V_per_m2": -7.08, "asymmetry": 0.0, "isotope": "177Hf", "quadrupole_coupling_size_MHz": 577, "highest_NQR_line_MHz": 124}, "V": {"Vzz_1e21_V_per_m2": -6.25, "asymmetry": 0.69, "Vzz_axis": "at right angles to c", "isotope": "51V", "quadrupole_coupling_size_MHz": 7.86, "highest_NQR_line_MHz": 1.6}, "Ge1": {"Vzz_1e21_V_per_m2": -14.5, "asymmetry": 0.0, "isotope": "73Ge", "quadrupole_coupling_size_MHz": 68.8, "highest_NQR_line_MHz": 11.5}, "Ge2": {"Vzz_1e21_V_per_m2": -18.1, "asymmetry": 0.0, "isotope": "73Ge", "quadrupole_coupling_size_MHz": 85.9, "highest_NQR_line_MHz": 14.3}, "Ge3": {"Vzz_1e21_V_per_m2": 4.22, "asymmetry": 0.0, "isotope": "73Ge", "quadrupole_coupling_size_MHz": 20.0, "highest_NQR_line_MHz": 3.34}}}, "ground_state": {"method": "r²SCAN", "program": "dft", "energy_above_hull_meV_per_atom": 0, "magnetic_order": "none"}, "notes_on_the_results": {"notes": ["By Löwdin's projections, V's d orbitals hold 4.03 electrons, and dxy + dx²−y² − (dxz + dyz)/2 − dz² is −0.21, with z along the axis of Vzz. These counts move charge from anions to cations, so they compare only between sites with like neighbours, and to about 0.03 electron. A positive imbalance makes Vzz more positive, but uneven p orbitals, which aren't counted, often outweigh it.", "At Hf, Ge1, Ge2 and Ge3, a coarser mesh of k-points may change the gradient by up to a quarter, or by 0.04 × 10²¹ V/m² where it is small."]}, "run_times": {"this_property": ["r²SCAN single point with electric field gradients (13 atoms, 1,176 k-points): 13 s on 16 vCPUs (AMD EPYC).", "r²SCAN single point with electric field gradients (13 atoms, 600 k-points): 23 s on 4 vCPUs (AMD EPYC).", "r²SCAN single point (13 atoms, 600 k-points): 36 s on 4 vCPUs (AMD EPYC).", "Together these used 7.4 vCPU-minutes."]}}